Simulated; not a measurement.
{"material": "Pb(111) on Zr-ended CaZrO₃(010) (orthorhombic perovskite structure)", "family": "metal films on oxides and halides", "design": {"metal": "Pb(111)", "substrate": "CaZrO3(010):Zr"}, "interface": "Pb(111) on Zr-ended CaZrO₃(010) (orthorhombic perovskite structure)", "metal_structure": "fcc", "model": "A clean film on a clean face, at 0 K. It is strained to a common cell with at least six of its atoms to a layer, and never to a smaller one or a multiple of that, even where the two lattices match, so it usually meets the face at many different sites. The work of adhesion is the work to part them, or twice the metal's surface energy if that is less. The contact angle follows from it by the Young–Dupré equation.", "method": "r²SCAN+rVV10 with PAW at 450 eV, in the DFT code. The learned potential PET-MAD searched for the face's reconstruction and the film's placing, and DFT relaxed the lowest that it found, with the ceramic's lower half held and the film's outer layers rigid. There is no dipole correction. Each material's crystal and surface energy, and an insulator's band edges, were calculated once beforehand, and aren't among this design's timed runs.", "check_against_measurements": {"summary": "The work of adhesion was compared with published wetting, mostly read at second hand (Harding 1970, Ogino 1973, Li 1992, Gladkikh 2015, and others). Nearly all is of liquid drops, whose works were divided by 0.78, the median ratio of the liquids' measured tensions to the calculated surface energies. On 46 pairs, changes were 0.73 J/m² off, against 0.84 for predicting none, but changes of substrate alone were no better than predicting none, and Fe, Co and Ni on silica came out about 1 J/m² too low. So the least change is supported only for a change of metal. A single contact angle, fitted to all pairs, does better, at 0.60. Pairs that reacted in the laboratory were left out, though some are allowed here, such as Ti on MgO. The angle was not scored, and the height and the barrier are unchecked. Three pairs that were found later, on Y₂O₃ and BaTiO₃, were missed by 0.4 to 0.6 J/m², and leave those figures nearly as they are. Only 16 of the listed crystals were compared, so the rest are unchecked, as are films of Sb, Bi and compounds.", "properties": {"work of adhesion": {"bar": "missed, with an error in a change of 0.73 J/m² where at most 0.45 was allowed, and 73% of signs right where 80% were needed", "least_change_taken_as_resolved": "0.8 J/m²"}}, "failed": {"a work of adhesion's change between two substrates": "an error in a change of 0.68 J/m², against a bar of 0.45 and 0.60 for predicting no change"}}, "warnings": ["This face's ending names its highest atoms, or an ionic crystal's highest cation, which needn't make up its whole outer plane."], "work_of_adhesion_J_per_m2": 0.62, "work_to_part_J_per_m2": 0.62, "work_to_part_before_sides_relax_J_per_m2": 0.77, "work_to_part_by_PET_MAD_J_per_m2": 0.32, "given_back_as_sides_relax_J_per_m2": {"film": 0.05, "ceramic": 0.1}, "contact_angle_degrees": 71, "metal_surface_energy_J_per_m2": 0.47, "ceramic_surface_energy_mean_of_both_faces_J_per_m2": 1.48, "first_layer_above_highest_ceramic_atom_angstrom": 2.64, "first_layer_to_nearest_ceramic_atom": {"Pb–Ca": {"least_angstrom": 4.77, "mean_angstrom": 5.24, "film_atoms": 6, "film_atoms_near_the_least": 2, "near_means_within_angstrom": 0.35}, "Pb–O": {"least_angstrom": 2.47, "mean_angstrom": 3.18, "film_atoms": 6, "film_atoms_near_the_least": 2, "near_means_within_angstrom": 0.35}, "Pb–Zr": {"least_angstrom": 3.41, "mean_angstrom": 3.55, "film_atoms": 6, "film_atoms_near_the_least": 6, "near_means_within_angstrom": 0.35}}, "in_the_top_angstrom_of_a_cell_of_the_bare_face": "4 O and 2 Zr", "area_angstrom2": 64.1, "film_principal_strains": [0.0591, -0.0514], "angle_as_laid_between_film_shortest_in_plane_bond_and_face_shortest_repeat_degrees": 0.0, "k_mesh": [5, 3, 1], "electron_barrier_with_HSE06_edges_eV": 2.15, "ceramic_HSE06_gap_on_its_mesh_eV": 5.66, "barrier_range_over_the_middle_atoms_eV": 0.09, "barrier_definition": "The bulk's HSE06 conduction edge, lined up on the electrostatic potential at the slab's middle atoms, less the slab's r²SCAN+rVV10 Fermi level. The range is the span of those atoms' line-ups. That span is between single sites of a thin, relaxed slab, and isn't the mean's error. In 173 test designs the innermost atoms alone moved the mean by at most about 0.25 eV.", "bulk_HSE06_and_r2SCAN_edges_seconds_on_16_CPUs": 69, "crystals": ["CaZrO₃ is indexed in Pnma, with a = 5.755 Å, b = 7.991 Å, c = 5.565 Å, as DFT relaxed it. It started from the Crystallography Open Database's entry 1532747, which PET-MAD relaxed first."], "structure_relaxed_by_PET_MAD": {"cell_angstrom": [[0.0, 5.755, 0.0], [-11.13, 0.0, 0.0], [0.0, 0.0, 36.779]], "elements": ["Ca", "Ca", "Ca", "Ca", "O", "O", "O", "O", "O", "O", "O", "O", "Zr", "Zr", "Zr", "Zr", "O", "O", "O", "O", "Ca", "Ca", "Ca", "Ca", "O", "O", "O", "O", "O", "O", "O", "O", "Zr", "Zr", "Zr", "Zr", "O", "O", "O", "O", "Ca", "Ca", "Ca", "Ca", "O", "O", "O", "O", "O", "O", "O", "O", "Zr", "Zr", "Zr", "Zr", "O", "O", "O", "O", "Ca", "Ca", "Ca", "Ca", "O", "O", "O", "O", "O", "O", "O", "O", "Zr", "Zr", "Zr", "Zr", "O", "O", "O", "O", "Pb", "Pb", "Pb", "Pb", "Pb", "Pb", "Pb", "Pb", "Pb", "Pb", "Pb", "Pb", "Pb", "Pb", "Pb", "Pb", "Pb", "Pb", "Pb", "Pb", "Pb", "Pb", "Pb", "Pb"], "positions_angstrom": [[-2.648, 0.357, 5.663], [-8.213, 0.357, 5.663], [-5.7, 3.235, 5.663], [-0.135, 3.235, 5.663], [-2.242, 2.582, 5.5], [-7.806, 2.582, 5.5], [-0.542, 5.46, 5.5], [-6.106, 5.46, 5.5], [-3.823, 4.65, 7.01], [-9.388, 4.65, 7.01], [-4.525, 1.773, 7.01], [-10.09, 1.773, 7.01], [-2.801, 2.894, 7.43], [-8.366, 2.894, 7.43], [-5.546, 0.017, 7.43], [-11.111, 0.017, 7.43], [-1.744, 1.076, 7.862], [-7.308, 1.076, 7.862], [-1.04, 3.954, 7.862], [-6.604, 3.954, 7.862], [-2.714, 5.451, 9.476], [-8.279, 5.451, 9.476], [-0.068, 2.574, 9.476], [-5.633, 2.574, 9.476], [-3.382, 3.121, 9.471], [-8.947, 3.121, 9.471], [-4.966, 0.243, 9.471], [-10.53, 0.243, 9.471], [-1.097, 4.028, 11.0], [-6.661, 4.028, 11.0], [-1.686, 1.15, 11.0], [-7.251, 1.15, 11.0], [-5.561, 5.753, 11.458], [-11.126, 5.753, 11.458], [-2.786, 2.876, 11.458], [-8.351, 2.876, 11.458], [-4.469, 1.729, 11.929], [-10.034, 1.729, 11.929], [-3.878, 4.607, 11.929], [-9.443, 4.607, 11.929], [-2.867, 0.299, 13.474], [-8.431, 0.296, 13.47], [-5.481, 3.177, 13.474], [-11.048, 3.175, 13.469], [-2.178, 2.638, 13.485], [-7.732, 2.63, 13.478], [-0.616, 5.507, 13.478], [-6.171, 5.516, 13.485], [-3.894, 4.594, 15.016], [-9.468, 4.581, 14.998], [-4.455, 1.716, 15.016], [-10.009, 1.702, 14.995], [-2.772, 2.89, 15.465], [-8.336, 2.89, 15.457], [-5.579, 0.013, 15.465], [-0.013, 0.012, 15.458], [-1.687, 1.16, 15.942], [-7.241, 1.161, 15.964], [-1.109, 4.039, 15.965], [-6.661, 4.037, 15.942], [-2.657, 5.492, 17.554], [-8.257, 5.504, 17.586], [-0.098, 2.628, 17.59], [-5.698, 2.616, 17.554], [-3.407, 3.124, 17.508], [-8.933, 3.099, 17.478], [-4.946, 0.246, 17.507], [-10.548, 0.222, 17.478], [-1.206, 4.181, 19.021], [-6.737, 4.172, 18.98], [-1.618, 1.293, 18.978], [-7.15, 1.302, 19.018], [-5.512, 5.745, 19.418], [-11.041, 5.759, 19.431], [-2.846, 2.864, 19.423], [-8.444, 2.882, 19.431], [-4.508, 1.794, 19.886], [-10.102, 1.817, 19.723], [-3.848, 4.673, 19.888], [-9.385, 4.693, 19.726], [-8.809, 7.923, 22.754], [-6.932, 5.063, 22.599], [-12.589, 7.95, 22.594], [-10.712, 5.049, 22.75], [-16.249, 7.921, 22.344], [-14.406, 5.041, 22.33], [-8.821, 4.328, 25.413], [-6.927, 7.192, 25.417], [-12.606, 4.318, 25.416], [-10.719, 7.208, 25.416], [-16.241, 4.331, 25.345], [-14.422, 7.211, 25.334], [-8.845, 6.547, 28.419], [-6.99, 3.67, 28.419], [-12.554, 6.547, 28.419], [-10.7, 3.67, 28.419], [-16.264, 6.547, 28.419], [-14.409, 3.67, 28.419], [-8.845, 8.466, 31.279], [-6.99, 5.588, 31.279], [-12.554, 8.466, 31.279], [-10.7, 5.588, 31.279], [-16.264, 8.466, 31.279], [-14.409, 5.588, 31.279]]}, "structure_relaxed_by_DFT": {"cell_angstrom": [[0.0, 5.755, 0.0], [-11.13, 0.0, 0.0], [0.0, 0.0, 36.779]], "elements": ["Ca", "Ca", "Ca", "Ca", "O", "O", "O", "O", "O", "O", "O", "O", "Zr", "Zr", "Zr", "Zr", "O", "O", "O", "O", "Ca", "Ca", "Ca", "Ca", "O", "O", "O", "O", "O", "O", "O", "O", "Zr", "Zr", "Zr", "Zr", "O", "O", "O", "O", "Ca", "Ca", "Ca", "Ca", "O", "O", "O", "O", "O", "O", "O", "O", "Zr", "Zr", "Zr", "Zr", "O", "O", "O", "O", "Ca", "Ca", "Ca", "Ca", "O", "O", "O", "O", "O", "O", "O", "O", "Zr", "Zr", "Zr", "Zr", "O", "O", "O", "O", "Pb", "Pb", "Pb", "Pb", "Pb", "Pb", "Pb", "Pb", "Pb", "Pb", "Pb", "Pb", "Pb", "Pb", "Pb", "Pb", "Pb", "Pb", "Pb", "Pb", "Pb", "Pb", "Pb", "Pb"], "positions_angstrom": [[-2.648, 0.357, 5.663], [-8.213, 0.357, 5.663], [-5.7, 3.235, 5.663], [-0.135, 3.235, 5.663], [-2.242, 2.582, 5.5], [-7.806, 2.582, 5.5], [-0.542, 5.46, 5.5], [-6.106, 5.46, 5.5], [-3.823, 4.65, 7.01], [-9.388, 4.65, 7.01], [-4.525, 1.773, 7.01], [-10.09, 1.773, 7.01], [-2.801, 2.894, 7.43], [-8.366, 2.894, 7.43], [-5.546, 0.017, 7.43], [-11.111, 0.017, 7.43], [-1.744, 1.076, 7.862], [-7.308, 1.076, 7.862], [-1.04, 3.954, 7.862], [-6.604, 3.954, 7.862], [-2.714, 5.451, 9.476], [-8.279, 5.451, 9.476], [-0.068, 2.574, 9.476], [-5.633, 2.574, 9.476], [-3.382, 3.121, 9.471], [-8.947, 3.121, 9.471], [-4.966, 0.243, 9.471], [-10.53, 0.243, 9.471], [-1.097, 4.028, 11.0], [-6.661, 4.028, 11.0], [-1.686, 1.15, 11.0], [-7.251, 1.15, 11.0], [-5.561, 5.753, 11.458], [-11.126, 5.753, 11.458], [-2.786, 2.876, 11.458], [-8.351, 2.876, 11.458], [-4.469, 1.729, 11.929], [-10.034, 1.729, 11.929], [-3.878, 4.607, 11.929], [-9.443, 4.607, 11.929], [-2.872, 0.306, 13.472], [-8.435, 0.303, 13.469], [-5.476, 3.184, 13.472], [-11.043, 3.18, 13.469], [-2.175, 2.646, 13.471], [-7.728, 2.636, 13.464], [-0.62, 5.514, 13.464], [-6.174, 5.523, 13.471], [-3.899, 4.595, 14.994], [-9.474, 4.581, 14.978], [-4.45, 1.717, 14.994], [-10.004, 1.703, 14.978], [-2.773, 2.896, 15.45], [-8.336, 2.895, 15.443], [-5.576, 0.018, 15.45], [-0.012, 0.017, 15.444], [-1.688, 1.164, 15.924], [-7.238, 1.165, 15.95], [-1.11, 4.042, 15.95], [-6.661, 4.042, 15.924], [-2.64, 5.496, 17.534], [-8.256, 5.506, 17.572], [-0.094, 2.628, 17.573], [-5.708, 2.618, 17.533], [-3.419, 3.13, 17.484], [-8.929, 3.1, 17.456], [-4.93, 0.252, 17.484], [-10.551, 0.222, 17.456], [-1.211, 4.184, 18.997], [-6.732, 4.176, 18.964], [-1.618, 1.298, 18.966], [-7.14, 1.306, 18.996], [-5.512, 5.746, 19.38], [-11.036, 5.76, 19.405], [-2.838, 2.869, 19.381], [-8.443, 2.882, 19.404], [-4.512, 1.812, 19.886], [-10.094, 1.814, 19.707], [-3.84, 4.689, 19.887], [-9.386, 4.692, 19.708], [-8.804, 7.945, 22.723], [-6.926, 5.111, 22.598], [-12.595, 7.985, 22.606], [-10.724, 5.066, 22.726], [-16.225, 7.971, 22.248], [-14.422, 5.092, 22.258], [-8.82, 4.286, 25.358], [-6.934, 7.172, 25.354], [-12.593, 4.295, 25.357], [-10.707, 7.165, 25.359], [-16.244, 4.328, 25.325], [-14.42, 7.207, 25.325], [-8.839, 6.473, 28.258], [-6.984, 3.596, 28.258], [-12.549, 6.473, 28.258], [-10.694, 3.596, 28.258], [-16.259, 6.473, 28.258], [-14.404, 3.596, 28.258], [-8.839, 8.392, 31.118], [-6.984, 5.514, 31.118], [-12.549, 8.392, 31.118], [-10.694, 5.514, 31.118], [-16.259, 8.392, 31.118], [-14.404, 5.514, 31.118]]}, "run_times": ["search of a film's placings with PET-MAD (104 atoms): 105 s on 16 vCPUs (AMD EPYC).", "r²SCAN+rVV10 relaxation of a slab, 5 runs (24 to 104 atoms): 43 to 443 s each on 16 vCPUs (AMD EPYC, Intel Xeon).", "r²SCAN+rVV10 levels of a slab (104 atoms): 95 s on 16 vCPUs (AMD EPYC)."]}